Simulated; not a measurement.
{"material": "amorphous SiO₂/largely crystalline HfO₂ with an oxide layer of 75% Ce and 25% Sc", "family": "dipole layers between amorphous silica and largely crystalline hafnia", "design": {"dopant": "Ce", "codopant": "Sc", "share": 25}, "added_cations_1e14_per_cm2": {"Ce": 5.44, "Sc": 1.81}, "method": "Learned potentials made this structure. NEP89 quenched the two films, and PET-MAD relaxed them, and then, with every mass set to 25 u, melted the middle of the stack at 5000 K, held it at 3200 K for 4.5 ps, cooled it to 1400 K in 9 ps and then to 100 K, and relaxed it. r²SCAN at 500 eV (PAW, Γ point, dipole correction) then relaxed it for up to 12 steps, towards 0.12 eV/Å. Atoms tagged 0 stayed where the potentials put them, and those tagged 2 moved as one body. The undoped stacks' and crystalline oxides' values were calculated beforehand in the DFT code, with the same PAW files. A threshold shift is the vacuum step of a blank, which is the same stack with a layer of HfO₂, less this stack's.", "check_against_measurements": "This method missed its check: for six elements, differences between mean shifts were 0.32 V off, where 0.25 was allowed and predicting no change gives 0.44. That supports a large change's direction, and not its size. The other quantities are unchecked. No measured shift was compared for Ce. Measured with Sc alone, in other stacks: −0.05 V for a whole film of its oxide, with fixed charge taken out (Adachi et al., ECS Transactions 11(4), 157, 2007).", "limits": "There is no silicon channel, gate metal or fixed charge, and the layer was put at the interface by hand. The potentials have no explicit long-range electrostatics. PET-MAD's energies favour large dipoles more than r²SCAN's do, so it probably exaggerates differences between layers. The slab's free faces can set its gap. The melt's height is fixed by an assumed volume for each oxide, which the added thickness mostly repeats.", "note": "This is one small glass. Its step scatters from glass to glass by 0.6 to 1.2 V, depending on the layer, so only the mean of many is a prediction. A state's shares are as the DFT code divides it among the atoms, and another division would give other shares.", "zero_of_the_shifts": "The blank only adds HfO₂ to HfO₂, which should shift nothing, yet its vacuum step lies 0.26 ± 0.05 V from that of the stack with no layer, for an unknown cause. So the zero of these shifts is unsure by about that much, and those from the blank were mostly more negative than the measured ones.", "threshold_shift_of_all_cells_V": {"mean": -0.376, "standard_error": 0.057, "cells": 125, "mean_from_the_stack_with_no_layer": -0.111}, "r2SCAN": {"vacuum_step_hafnia_less_silica_eV": -0.831, "slab_gap_eV": 1.243, "highest_filled_state_shares": {"Si": 0.0, "O": 0.95, "Hf": 0.05, "Sc": 0.0, "Ce": 0.0}, "lowest_empty_state_shares": {"Si": 0.0, "O": 0.04, "Hf": 0.0, "Sc": 0.0, "Ce": 0.96}, "threshold_shift_V": -1.01, "largest_force_left_eV_per_angstrom": 0.104, "dopants": {"Ce": {"effective_coordination_number": 5.47, "oxygen_bond_angstrom": 2.254, "share_of_its_oxygens_on_Si": 0.42, "share_of_its_oxygens_on_Hf": 0.62}, "Sc": {"effective_coordination_number": 4.75, "oxygen_bond_angstrom": 2.062, "share_of_its_oxygens_on_Si": 0.6, "share_of_its_oxygens_on_Hf": 0.5}}, "Si_O_Si_bridges": 39, "oxygens_on_one_Si": 18, "O_O_bonds": 0}, "structure_from_the_learned_potentials": {"cell_angstrom": [10.5, 10.5, 30.0], "elements": "Si O O O O Si Si O O O Si O Si O O Si Si O Si Si O O O O O O O Si O O Si O O O O O O O Si O Si Si O O Si O Si O O O O Si O O O O Si O O O Si O O Si O O Si O O Si Si Si O O O O Hf O O Hf Hf O O O O O Hf O O O O O Hf O O O Hf O O O O O O Hf O O Hf Hf Hf O O O O O Hf O O Hf Hf Hf O O Hf O O Hf O O O O Hf Hf O O Hf O Hf O Hf Hf O Hf Hf O Sc Ce O O O Sc O O Ce Ce O Ce Ce O O O O O O O Ce O O", "tags": "11111010010010001101010101001101001111001001101010010010000111100101101111211121121112111212112221221111212212122111111222222121212211222212222211111111111111111111111", "positions_angstrom": [[8.582, 2.253, 13.104], [6.018, 8.796, 10.228], [0.713, 8.079, 11.545], [7.388, 3.063, 13.914], [9.809, 3.205, 13.545], [1.683, 9.349, 6.215], [7.412, 5.676, 10.12], [3.358, 4.165, 8.811], [4.925, 0.256, 5.973], [7.544, 6.95, 11.227], [9.61, 0.079, 6.399], [5.833, 0.377, 8.439], [4.735, 2.031, 11.122], [0.012, 7.313, 9.091], [5.95, 8.423, 5.643], [5.747, 9.278, 8.709], [7.723, 2.699, 10.232], [2.01, 4.211, 13.405], [7.364, 8.308, 6.487], [6.874, 6.678, 15.348], [2.105, 6.207, 8.058], [0.398, 5.082, 15.538], [8.967, 1.576, 6.221], [8.731, 0.764, 13.721], [4.511, 8.769, 7.764], [1.746, 10.246, 12.818], [7.072, 8.589, 8.071], [4.584, 9.181, 6.17], [8.337, 9.537, 15.656], [10.112, 8.977, 13.691], [1.116, 0.447, 8.52], [3.985, 3.112, 12.134], [8.209, 4.13, 6.912], [3.106, 8.949, 5.492], [5.847, 5.542, 9.992], [4.015, 5.72, 12.619], [6.103, 2.488, 10.41], [4.911, 0.646, 11.961], [8.014, 2.541, 7.143], [8.266, 6.064, 8.812], [7.52, 8.579, 11.065], [0.682, 6.831, 7.687], [0.907, 7.991, 6.608], [8.95, 9.029, 10.46], [5.42, 9.727, 12.73], [1.533, 2.036, 8.505], [9.42, 10.104, 14.593], [8.243, 2.182, 8.715], [2.134, 4.792, 10.826], [2.145, 10.183, 7.527], [6.48, 2.259, 6.736], [0.04, 8.608, 10.166], [10.131, 0.107, 7.957], [10.202, 5.732, 7.031], [7.176, 7.391, 16.781], [7.892, 6.78, 6.318], [8.597, 5.654, 7.262], [3.987, 2.076, 7.545], [8.492, 9.428, 6.08], [8.074, 4.252, 10.541], [3.018, 4.522, 12.184], [3.446, 6.776, 9.961], [8.406, 1.945, 11.496], [5.31, 1.259, 7.177], [0.48, 10.253, 5.521], [3.559, 1.765, 10.049], [3.064, 2.584, 8.743], [0.951, 9.961, 9.841], [4.52, 8.434, 12.401], [2.675, 5.5, 9.378], [1.066, 8.76, 12.984], [1.805, 4.408, 15.02], [3.775, 2.361, 20.598], [0.556, 7.218, 19.293], [1.997, 9.25, 22.694], [10.402, 7.837, 16.691], [8.687, 8.221, 17.725], [5.728, 8.284, 19.355], [8.995, 9.25, 22.693], [9.105, 4.204, 15.157], [2.125, 1.043, 20.315], [3.747, 8.924, 24.507], [8.157, 5.941, 14.734], [5.544, 5.68, 15.354], [6.014, 2.875, 19.602], [1.992, 1.277, 22.493], [8.866, 1.121, 17.055], [8.738, 8.464, 19.834], [2.217, 10.318, 18.559], [5.496, 3.998, 22.693], [0.285, 0.202, 20.806], [8.997, 4.002, 22.696], [3.95, 8.958, 18.62], [5.458, 5.327, 18.873], [3.746, 1.231, 24.447], [0.245, 6.483, 24.458], [3.748, 10.363, 22.976], [4.402, 3.284, 17.388], [7.246, 6.482, 24.452], [1.997, 4.002, 22.691], [8.691, 1.826, 18.969], [9.556, 2.861, 16.544], [3.738, 10.348, 20.78], [5.41, 1.075, 20.26], [0.249, 3.672, 24.506], [2.075, 2.485, 18.876], [5.496, 7.777, 24.083], [0.245, 10.365, 22.977], [5.4, 6.662, 20.341], [7.245, 3.672, 24.508], [2.432, 7.962, 17.337], [0.245, 8.925, 24.506], [8.994, 1.278, 22.496], [2.36, 5.203, 18.66], [1.955, 6.281, 20.31], [7.406, 4.237, 16.664], [8.766, 6.025, 18.516], [8.927, 0.069, 19.941], [9.272, 6.613, 20.352], [8.995, 7.778, 24.084], [8.997, 6.529, 22.499], [3.747, 6.482, 24.455], [5.495, 2.526, 24.082], [5.494, 1.277, 22.496], [0.246, 1.232, 24.449], [3.946, 3.918, 19.274], [7.244, 8.923, 24.507], [7.339, 5.637, 20.765], [5.494, 6.525, 22.499], [4.369, 1.899, 15.148], [8.996, 2.526, 24.082], [1.995, 7.779, 24.087], [4.828, 0.383, 18.364], [7.128, 0.141, 20.856], [0.246, 5.117, 22.984], [5.497, 9.248, 22.691], [3.747, 5.115, 22.982], [7.247, 1.23, 24.454], [1.098, 9.475, 16.974], [7.246, 5.114, 22.981], [1.995, 6.529, 22.502], [1.996, 2.526, 24.079], [7.247, 10.364, 22.98], [3.746, 3.672, 24.507], [1.317, 6.344, 17.206], [3.976, 7.329, 14.659], [7.603, 9.988, 18.037], [1.943, 2.872, 15.524], [3.792, 5.223, 20.893], [4.878, 6.857, 11.157], [4.659, 8.605, 16.711], [2.021, 7.883, 13.946], [2.993, 1.701, 17.111], [5.819, 3.418, 15.535], [2.782, 5.55, 15.664], [6.163, 9.933, 16.24], [2.904, 1.106, 13.863], [2.489, 10.494, 15.784], [10.032, 10.108, 18.123], [0.224, 5.282, 20.93], [3.445, 7.621, 20.082], [4.958, 10.127, 14.223], [7.015, 9.442, 12.351], [10.447, 0.292, 15.666], [7.498, 4.166, 18.806], [6.164, 7.888, 14.512], [6.994, 1.489, 16.302]]}, "structure_after_r2SCAN": {"cell_angstrom": [10.5, 10.5, 30.0], "elements": "Si O O O O Si Si O O O Si O Si O O Si Si O Si Si O O O O O O O Si O O Si O O O O O O O Si O Si Si O O Si O Si O O O O Si O O O O Si O O O Si O O Si O O Si O O Si Si Si O O O O Hf O O Hf Hf O O O O O Hf O O O O O Hf O O O Hf O O O O O O Hf O O Hf Hf Hf O O O O O Hf O O Hf Hf Hf O O Hf O O Hf O O O O Hf Hf O O Hf O Hf O Hf Hf O Hf Hf O Sc Ce O O O Sc O O Ce Ce O Ce Ce O O O O O O O Ce O O", "tags": "11111010010010001101010101001101001111001001101010010010000111100101101111211121121112111212112221221111212212122111111222222121212211222212222211111111111111111111111", "positions_angstrom": [[8.751, 2.104, 13.03], [6.045, 8.791, 10.22], [0.804, 7.987, 11.477], [7.555, 2.89, 13.849], [9.985, 3.044, 13.478], [1.683, 9.349, 6.215], [7.432, 5.64, 10.12], [3.358, 4.165, 8.811], [4.925, 0.256, 5.973], [7.54, 6.928, 11.214], [9.61, 0.079, 6.399], [5.833, 0.377, 8.439], [4.757, 2.002, 11.12], [0.012, 7.313, 9.091], [5.95, 8.423, 5.643], [5.747, 9.278, 8.709], [7.766, 2.672, 10.238], [2.06, 4.201, 13.389], [7.364, 8.308, 6.487], [7.03, 6.519, 15.211], [2.105, 6.207, 8.058], [0.532, 4.9, 15.582], [8.967, 1.576, 6.221], [8.93, 0.599, 13.598], [4.511, 8.769, 7.764], [1.801, 10.117, 12.776], [7.072, 8.589, 8.071], [4.584, 9.181, 6.17], [8.497, 9.431, 15.6], [10.213, 8.768, 13.647], [1.116, 0.447, 8.52], [4.014, 3.092, 12.116], [8.209, 4.13, 6.912], [3.106, 8.949, 5.492], [5.871, 5.482, 9.981], [4.08, 5.685, 12.586], [6.153, 2.435, 10.459], [4.9, 0.616, 11.987], [8.014, 2.541, 7.143], [8.266, 6.064, 8.812], [7.55, 8.556, 11.052], [0.682, 6.831, 7.687], [0.907, 7.991, 6.608], [8.99, 9.002, 10.478], [5.463, 9.682, 12.709], [1.533, 2.036, 8.505], [9.577, 9.95, 14.514], [8.243, 2.182, 8.715], [2.153, 4.79, 10.832], [2.145, 10.183, 7.527], [6.48, 2.259, 6.736], [0.074, 8.591, 10.163], [10.131, 0.107, 7.957], [10.202, 5.732, 7.031], [7.359, 7.211, 16.65], [7.892, 6.78, 6.318], [8.597, 5.654, 7.262], [3.987, 2.076, 7.545], [8.492, 9.428, 6.08], [8.105, 4.227, 10.557], [3.061, 4.504, 12.169], [3.475, 6.762, 9.948], [8.524, 1.875, 11.424], [5.31, 1.259, 7.177], [0.48, 10.253, 5.521], [3.589, 1.751, 10.036], [3.064, 2.584, 8.743], [0.962, 9.958, 9.838], [4.563, 8.397, 12.378], [2.675, 5.5, 9.378], [1.17, 8.606, 12.934], [1.94, 4.279, 15.01], [4.008, 2.114, 20.503], [0.785, 6.987, 19.227], [2.22, 8.984, 22.597], [10.566, 7.666, 16.636], [8.842, 8.027, 17.649], [5.911, 8.058, 19.233], [9.218, 8.984, 22.595], [9.254, 4.053, 15.086], [2.337, 0.82, 20.231], [3.97, 8.658, 24.409], [8.3, 5.772, 14.583], [5.697, 5.526, 15.226], [6.233, 2.634, 19.515], [2.215, 1.012, 22.395], [9.005, 0.926, 16.977], [8.976, 8.251, 19.749], [2.397, 10.157, 18.447], [5.719, 3.733, 22.595], [0.517, -0.044, 20.708], [9.22, 3.736, 22.598], [4.105, 8.737, 18.565], [5.684, 5.106, 18.792], [3.968, 0.965, 24.349], [0.468, 6.218, 24.36], [3.97, 10.097, 22.879], [4.651, 3.08, 17.315], [7.469, 6.216, 24.355], [2.22, 3.736, 22.594], [8.877, 1.62, 18.896], [9.651, 2.673, 16.453], [3.95, 10.098, 20.654], [5.636, 0.83, 20.166], [0.472, 3.406, 24.408], [2.295, 2.295, 18.801], [5.719, 7.512, 23.985], [0.468, 10.099, 22.88], [5.607, 6.448, 20.248], [7.468, 3.406, 24.41], [2.573, 7.797, 17.294], [0.468, 8.66, 24.408], [9.217, 1.012, 22.398], [2.584, 4.985, 18.583], [2.169, 6.03, 20.244], [7.579, 4.116, 16.562], [8.97, 5.84, 18.416], [9.145, -0.14, 19.876], [9.489, 6.394, 20.265], [9.218, 7.512, 23.986], [9.22, 6.264, 22.401], [3.97, 6.216, 24.357], [5.718, 2.261, 23.985], [5.716, 1.011, 22.399], [0.468, 0.966, 24.352], [4.165, 3.694, 19.21], [7.467, 8.658, 24.41], [7.571, 5.388, 20.649], [5.717, 6.259, 22.402], [4.472, 1.816, 15.019], [9.219, 2.261, 23.984], [2.218, 7.513, 23.989], [5.011, 0.165, 18.249], [7.342, -0.111, 20.767], [0.469, 4.851, 22.886], [5.72, 8.983, 22.593], [3.97, 4.85, 22.884], [7.47, 0.965, 24.356], [1.256, 9.306, 16.892], [7.47, 4.848, 22.883], [2.218, 6.264, 22.404], [2.219, 2.261, 23.981], [7.47, 10.099, 22.882], [3.969, 3.407, 24.409], [1.461, 6.171, 17.21], [4.117, 7.199, 14.642], [7.77, 9.801, 17.984], [2.106, 2.724, 15.456], [4.021, 4.984, 20.805], [4.928, 6.833, 11.121], [4.803, 8.376, 16.633], [2.144, 7.736, 13.875], [3.214, 1.521, 17.053], [5.987, 3.26, 15.452], [2.935, 5.405, 15.638], [6.307, 9.75, 16.203], [2.971, 0.964, 13.822], [2.665, 10.34, 15.685], [10.204, 9.929, 18.033], [0.426, 5.032, 20.826], [3.651, 7.377, 20.007], [5.053, 10.024, 14.225], [7.053, 9.442, 12.323], [10.633, 0.126, 15.565], [7.702, 3.965, 18.72], [6.312, 7.744, 14.399], [7.121, 1.33, 16.255]]}, "run_times": ["melt and quench of 2 cells with the learned potential PET-MAD, 64 runs (167 atoms): 2,553 to 7,236 s each on 4 vCPUs (AMD EPYC, Intel Xeon).", "r²SCAN relaxation, 128 runs (167 atoms): 514 to 8,829 s each on 16 vCPUs (AMD EPYC, Intel Xeon).", "HSE06 single point, 4 runs (167 atoms): 463 to 1,348 s each on 16 vCPUs (AMD EPYC, Intel Xeon)."]}